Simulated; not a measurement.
{"material": "amorphous SiO₂/largely crystalline HfO₂ with an oxide layer of Po, at 10.9×10¹⁴ cations/cm²", "family": "thinner and thicker dipole layers between amorphous silica and largely crystalline hafnia", "design": {"dopant": "Po", "codopant": null, "share": 50, "cations": 12}, "added_cations_1e14_per_cm2": {"Po": 10.88}, "method": "Learned potentials made this structure. NEP89 quenched the two films, and PET-MAD relaxed them, and then, with every mass set to 25 u, melted the middle of the stack at 5000 K, held it at 3200 K for 4.5 ps, cooled it to 1400 K in 9 ps and then to 100 K, and relaxed it. r²SCAN at 500 eV (PAW, Γ point, dipole correction) then relaxed it for up to 12 steps, towards 0.12 eV/Å. Atoms tagged 0 stayed where the potentials put them, and those tagged 2 moved as one body. The undoped stacks' and crystalline oxides' values were calculated beforehand in the DFT code, with the same PAW files. A threshold shift is the vacuum step of a blank, which is the same stack with a layer of HfO₂, less this stack's. The blank's layer has as many cations as this one. What HSE06 adds to the blank is taken from a blank with eight. No cell was tested for whether bonds still join the silica to the hafnia.", "check_against_measurements": "At this dose the method failed its check. With La, Al and Y, mean shifts from the blank were 0.37 V off, where predicting no shift gives 0.29, though the three came out in the measured order. From the stack with no layer, which wasn't the check's zero, they were 0.20 V off. The measured values were interpolated or scaled from other doses, and the other elements and quantities are unchecked at this one. No measured shift was compared for Po.", "limits": "There is no silicon channel, gate metal or fixed charge, and the layer was put at the interface by hand. The potentials have no explicit long-range electrostatics. PET-MAD's energies favour large dipoles more than r²SCAN's do, so it probably exaggerates differences between layers. The slab's free faces can set its gap. The melt's height is fixed by an assumed volume for each oxide, which the added thickness mostly repeats.", "note": "This is one small glass. Its step scatters from glass to glass by 0.6 to 1.2 V, depending on the layer, so only the mean of many is a prediction. A state's shares are as the DFT code divides it among the atoms, and another division would give other shares.", "zero_of_the_shifts": "The blank only adds HfO₂ to HfO₂, which should shift nothing, yet its vacuum step lies 0.41 ± 0.05 V from that of the stack with no layer, for an unknown cause. So the zero of these shifts is unsure by about that much, and those from the blank were mostly more negative than the measured ones.", "threshold_shift_of_all_cells_V": {"mean": -0.994, "standard_error": 0.062, "cells": 125, "mean_from_the_stack_with_no_layer": -0.578}, "r2SCAN": {"vacuum_step_hafnia_less_silica_eV": -2.218, "slab_gap_eV": 0.763, "highest_filled_state_shares": {"O": 0.35, "Si": 0.03, "Hf": 0.0, "Po": 0.62}, "lowest_empty_state_shares": {"O": 0.49, "Si": 0.0, "Hf": 0.03, "Po": 0.48}, "threshold_shift_V": 0.504, "largest_force_left_eV_per_angstrom": 1.359, "dopants": {"Po": {"effective_coordination_number": 4.03, "oxygen_bond_angstrom": 2.132, "share_of_its_oxygens_on_Si": 0.27, "share_of_its_oxygens_on_Hf": 0.43}}, "Si_O_Si_bridges": 43, "oxygens_on_one_Si": 10, "O_O_bonds": 1}, "structure_from_the_learned_potentials": {"cell_angstrom": [10.5, 10.5, 31.0], "elements": "O Si Si O O Si Si O O Si O O O O O O Si Si O O O O O Si O O O O O Si O O Si Si Si O O O O O Si O Si O O Si O Si O O O O O O Si Si Si O Si O Si O O O O O Si Si Si O O O O O O O Hf O O Hf Hf O Hf O Hf O O Hf O O O Hf O O Hf O Hf O O Hf O O O O Hf O O O Hf Hf O O O Hf O Hf O Hf O O O Hf O Hf O Hf O O O Hf O O Hf O O Hf O Hf O O O Hf O O Po O O O O Po O O O Po O Po Po O O Po Po O O O O O Po O O Po O Po Po O O O O Po O O", "tags": "011101101001001000001100111100000101100011010011010001100011010011011000122121121211212112122221111211222212211222212111211221121211122122112122111111111111111111111111111111111111", "positions_angstrom": [[3.617, 1.126, 7.318], [10.132, 0.676, 11.493], [6.127, 10.252, 10.591], [6.942, 0.396, 9.296], [2.63, 7.328, 5.492], [0.516, 3.647, 11.496], [9.705, 9.805, 14.129], [6.095, 4.151, 5.728], [9.817, 3.923, 12.542], [1.507, 3.139, 6.114], [9.418, 0.23, 5.945], [0.35, 9.801, 11.104], [2.141, 4.634, 5.875], [0.182, 6.115, 5.937], [6.301, 3.046, 10.044], [10.441, 2.784, 5.782], [6.279, 2.517, 5.919], [1.749, 6.162, 6.268], [7.219, 9.412, 6.797], [8.988, 1.961, 7.868], [2.197, 7.253, 15.036], [7.251, 9.544, 11.489], [2.459, 2.173, 5.218], [8.832, 9.543, 6.898], [7.031, 1.52, 16.681], [1.98, 8.204, 9.955], [8.403, 5.288, 10.819], [2.053, 3.857, 12.023], [9.32, 8.074, 6.502], [2.61, 7.685, 8.587], [4.846, 8.746, 6.258], [6.202, 2.205, 7.518], [6.778, 5.261, 6.719], [8.3, 4.529, 12.296], [9.443, 6.507, 6.873], [9.054, 1.182, 10.429], [5.575, 1.064, 11.467], [1.699, 2.822, 7.709], [9.465, 6.393, 8.505], [7.808, 2.2, 5.467], [2.019, 8.517, 14.049], [5.658, 6.884, 11.097], [3.26, 8.761, 6.035], [10.261, 7.146, 10.862], [5.09, 1.649, 5.202], [9.194, 1.832, 6.243], [2.942, 1.69, 9.874], [0.907, 8.27, 11.145], [9.324, 9.931, 8.396], [0.272, 4.574, 10.178], [3.969, 6.852, 8.901], [2.619, 8.9, 7.512], [6.53, 4.688, 8.219], [3.368, 9.434, 13.962], [6.027, 2.633, 11.548], [3.077, 2.262, 8.345], [6.088, 8.315, 7.164], [6.265, 6.781, 6.674], [9.728, 5.852, 10.014], [7.032, 4.077, 15.874], [3.602, 1.123, 5.687], [8.898, 0.077, 15.36], [8.343, 5.433, 6.374], [1.749, 6.509, 7.875], [4.751, 9.326, 10.518], [1.628, 7.988, 12.546], [5.746, 3.326, 8.596], [8.515, 0.769, 8.964], [5.016, 7.74, 9.932], [5.972, 8.356, 8.797], [3.092, 10.142, 5.184], [4.138, 3.494, 8.445], [6.813, 5.63, 18.008], [0.284, 7.889, 23.792], [0.332, 9.64, 25.747], [8.943, 6.874, 16.716], [1.698, 9.638, 24.272], [0.845, 2.406, 18.039], [4.173, 2.639, 21.783], [6.947, 2.632, 24.29], [0.196, 7.779, 21.656], [5.536, 0.886, 23.802], [8.099, 2.669, 20.554], [9.505, 2.595, 21.936], [9.539, 4.383, 25.382], [9.342, 6.234, 21.925], [8.391, 9.636, 25.812], [0.254, 4.421, 21.667], [1.624, 7.84, 20.15], [8.058, 4.382, 24.004], [9.309, 0.921, 19.956], [6.947, 6.133, 24.29], [3.134, 9.636, 25.806], [8.393, 6.136, 25.812], [1.698, 2.638, 24.269], [8.212, 2.933, 18.43], [5.405, 7.927, 21.654], [7.81, 9.724, 18.364], [4.634, 5.53, 16.338], [6.95, 9.634, 24.286], [1.447, 9.6, 22.14], [4.298, 8.212, 19.893], [5.577, 2.632, 25.763], [5.532, 4.381, 23.804], [1.697, 6.138, 24.272], [2.813, 7.889, 23.988], [3.118, 8.584, 17.536], [8.062, 7.884, 23.999], [9.537, 7.885, 25.382], [5.346, 4.337, 21.652], [6.626, 6.098, 22.11], [5.533, 7.877, 23.803], [8.392, 2.632, 25.816], [9.539, 0.885, 25.381], [5.578, 6.13, 25.763], [2.783, 9.623, 20.541], [0.282, 4.387, 23.79], [5.335, 0.883, 21.712], [3.527, 2.388, 18.153], [0.021, 9.533, 17.587], [0.334, 2.638, 25.748], [2.872, 2.526, 20.186], [6.698, 2.674, 22.168], [4.28, 4.386, 25.384], [5.577, 9.634, 25.753], [5.218, 9.57, 14.681], [1.363, 6.12, 22.186], [2.816, 0.886, 23.986], [9.75, 2.764, 15.823], [4.28, 7.885, 25.384], [6.698, 9.647, 22.124], [6.816, 0.963, 20.308], [0.169, 0.879, 21.631], [2.812, 4.39, 23.988], [0.333, 6.136, 25.748], [7.933, 9.712, 20.429], [0.286, 0.892, 23.79], [4.282, 0.885, 25.383], [9.504, 9.533, 21.653], [9.376, 4.451, 20.139], [8.064, 0.884, 23.996], [8.005, 6.062, 20.469], [3.135, 2.637, 25.799], [3.135, 6.139, 25.803], [2.544, 1.491, 16.697], [2.757, 9.82, 18.331], [1.59, 0.829, 20.213], [4.664, 3.298, 12.143], [6.822, 4.326, 20.248], [6.828, 6.306, 16.048], [7.778, 5.548, 13.397], [0.77, 9.514, 14.51], [4.079, 0.749, 20.133], [3.094, 6.032, 19.7], [4.423, 0.213, 16.332], [9.1, 0.604, 17.681], [6.323, 3.502, 17.728], [1.487, 2.665, 22.011], [4.244, 4.226, 19.834], [7.771, 1.905, 14.832], [10.239, 3.933, 17.369], [7.339, 3.162, 12.332], [9.467, 7.518, 19.694], [6.134, 8.004, 13.798], [4.189, 9.587, 22.028], [5.762, 8.401, 16.351], [10.466, 7.55, 17.865], [0.675, 1.973, 11.39], [1.564, 5.089, 16.816], [7.436, 7.614, 12.314], [8.992, 8.498, 13.598], [4.955, 9.489, 17.963], [3.055, 2.043, 11.896], [4.139, 6.165, 21.494], [2.969, 2.921, 15.316], [9.648, 0.566, 13.027], [6.955, 7.88, 20.287], [2.921, 5.183, 15.298], [1.704, 4.471, 20.118], [6.272, 0.622, 14.133]]}, "structure_after_r2SCAN": {"cell_angstrom": [10.5, 10.5, 31.0], "elements": "O Si Si O O Si Si O O Si O O O O O O Si Si O O O O O Si O O O O O Si O O Si Si Si O O O O O Si O Si O O Si O Si O O O O O O Si Si Si O Si O Si O O O O O Si Si Si O O O O O O O Hf O O Hf Hf O Hf O Hf O O Hf O O O Hf O O Hf O Hf O O Hf O O O O Hf O O O Hf Hf O O O Hf O Hf O Hf O O O Hf O Hf O Hf O O O Hf O O Hf O O Hf O Hf O O O Hf O O Po O O O O Po O O O Po O Po Po O O Po Po O O O O O Po O O Po O Po Po O O O O Po O O", "tags": "011101101001001000001100111100000101100011010011010001100011010011011000122121121211212112122221111211222212211222212111211221121211122122112122111111111111111111111111111111111111", "positions_angstrom": [[3.617, 1.126, 7.318], [10.206, 0.93, 11.532], [6.127, 10.305, 10.566], [6.99, 0.407, 9.285], [2.63, 7.328, 5.492], [0.467, 4.021, 11.959], [9.574, 9.838, 14.046], [6.095, 4.151, 5.728], [9.625, 4.282, 12.828], [1.507, 3.139, 6.114], [9.418, 0.23, 5.945], [0.49, 10.065, 11.151], [2.141, 4.634, 5.875], [0.182, 6.115, 5.937], [6.249, 3.12, 10.072], [10.441, 2.784, 5.782], [6.279, 2.517, 5.919], [1.749, 6.162, 6.268], [7.219, 9.412, 6.797], [8.988, 1.961, 7.868], [1.686, 7.04, 14.938], [7.235, 9.511, 11.435], [2.459, 2.173, 5.218], [8.832, 9.543, 6.898], [6.834, 1.393, 16.546], [1.935, 8.23, 9.934], [8.359, 5.475, 10.891], [1.738, 4.297, 12.952], [9.32, 8.074, 6.502], [2.61, 7.685, 8.587], [4.846, 8.746, 6.258], [6.202, 2.205, 7.518], [6.778, 5.261, 6.719], [8.151, 4.638, 12.333], [9.443, 6.507, 6.873], [9.136, 1.25, 10.395], [5.703, 1.102, 11.455], [1.699, 2.822, 7.709], [9.465, 6.393, 8.505], [7.808, 2.2, 5.467], [1.731, 8.394, 14.045], [5.615, 6.926, 11.095], [3.26, 8.761, 6.035], [10.058, 7.5, 10.752], [5.09, 1.649, 5.202], [9.194, 1.832, 6.243], [2.925, 1.512, 9.764], [0.838, 8.478, 11.073], [9.324, 9.931, 8.396], [0.321, 4.913, 10.565], [3.969, 6.852, 8.901], [2.619, 8.9, 7.512], [6.53, 4.688, 8.219], [3.154, 9.164, 14.132], [6.055, 2.676, 11.572], [3.077, 2.262, 8.345], [6.088, 8.315, 7.164], [6.265, 6.781, 6.674], [9.71, 6.039, 10.09], [6.645, 3.835, 15.686], [3.602, 1.123, 5.687], [8.705, 0.049, 15.273], [8.343, 5.433, 6.374], [1.749, 6.509, 7.875], [4.754, 9.361, 10.501], [1.431, 8.014, 12.49], [5.746, 3.326, 8.596], [8.557, 0.782, 8.97], [4.985, 7.783, 9.919], [5.972, 8.356, 8.797], [3.092, 10.142, 5.184], [4.138, 3.494, 8.445], [6.573, 5.386, 17.756], [0.204, 7.678, 23.726], [0.253, 9.43, 25.68], [8.858, 6.627, 16.702], [1.619, 9.428, 24.206], [0.448, 2.064, 17.604], [4.066, 2.414, 21.82], [6.868, 2.421, 24.224], [-0.006, 7.646, 21.559], [5.457, 0.676, 23.736], [7.911, 2.458, 20.435], [9.354, 2.384, 21.839], [9.46, 4.172, 25.316], [9.294, 5.997, 21.839], [8.312, 9.426, 25.746], [0.018, 4.147, 21.582], [1.365, 7.79, 20.095], [7.979, 4.171, 23.937], [9.105, 0.726, 19.877], [6.868, 5.922, 24.224], [3.055, 9.426, 25.74], [8.314, 5.925, 25.746], [1.619, 2.427, 24.203], [7.906, 2.742, 18.328], [5.271, 7.732, 21.613], [7.517, 9.575, 18.236], [4.424, 5.534, 15.729], [6.871, 9.423, 24.219], [1.304, 9.433, 22.095], [4.051, 7.939, 19.956], [5.498, 2.421, 25.696], [5.452, 4.171, 23.738], [1.618, 5.928, 24.205], [2.734, 7.678, 23.922], [2.943, 8.363, 17.511], [7.982, 7.673, 23.932], [9.458, 7.674, 25.316], [5.227, 4.13, 21.625], [6.582, 5.886, 22.036], [5.454, 7.667, 23.737], [8.312, 2.421, 25.749], [9.46, 0.675, 25.314], [5.499, 5.92, 25.696], [2.63, 9.446, 20.484], [0.202, 4.177, 23.724], [5.186, 0.672, 21.664], [3.151, 2.27, 18.2], [-0.276, 9.418, 17.516], [0.255, 2.427, 25.681], [2.698, 2.336, 20.247], [6.61, 2.478, 22.089], [4.201, 4.175, 25.318], [5.497, 9.424, 25.687], [5.013, 9.425, 14.678], [1.381, 5.896, 21.957], [2.736, 0.676, 23.92], [9.344, 2.866, 15.519], [4.201, 7.674, 25.318], [6.598, 9.448, 22.044], [6.604, 0.748, 20.202], [0.01, 0.668, 21.559], [2.732, 4.18, 23.922], [0.254, 5.925, 25.682], [7.758, 9.526, 20.3], [0.207, 0.681, 23.724], [4.202, 0.674, 25.316], [9.33, 9.337, 21.566], [9.117, 4.218, 20.084], [7.985, 0.674, 23.929], [7.852, 5.861, 20.378], [3.056, 2.427, 25.732], [3.055, 5.928, 25.737], [2.312, 1.364, 16.674], [2.586, 9.605, 18.29], [1.388, 0.656, 20.136], [4.9, 3.302, 12.404], [6.592, 4.144, 20.115], [6.445, 6.061, 15.709], [7.408, 5.566, 13.384], [0.595, 9.506, 14.526], [3.907, 0.567, 20.106], [2.698, 5.86, 20.164], [4.327, 0.06, 16.421], [8.807, 0.445, 17.513], [6.09, 3.35, 17.591], [1.358, 2.419, 22.016], [3.943, 4.089, 19.98], [7.474, 1.831, 14.677], [9.951, 3.809, 17.141], [7.459, 3.166, 12.245], [9.29, 7.311, 19.603], [6.002, 7.953, 13.789], [4.06, 9.402, 22.005], [5.603, 8.234, 16.316], [10.315, 7.414, 17.702], [0.534, 2.369, 11.629], [1.093, 4.886, 16.518], [7.305, 7.638, 12.275], [8.87, 8.526, 13.529], [4.803, 9.261, 17.894], [3.042, 2.512, 11.66], [4.082, 5.968, 21.668], [2.799, 2.82, 15.433], [9.562, 0.633, 13.003], [6.76, 7.682, 20.18], [2.442, 4.977, 14.95], [1.364, 4.081, 20.035], [6.03, 0.455, 14.078]]}, "run_times": ["melt and quench of 2 cells with the learned potential PET-MAD, 64 runs (180 atoms): 2,282 to 5,614 s each on 4 vCPUs (AMD EPYC, Intel Xeon).", "r²SCAN relaxation, 125 runs (180 atoms): 620 to 2,383 s each on 16 vCPUs (AMD EPYC, Intel Xeon).", "HSE06 single point, 4 runs (180 atoms): 995 to 1,113 s each on 16 vCPUs (AMD EPYC)."]}